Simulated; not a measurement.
{"material": "amorphous SiO₂/largely crystalline HfO₂ with an oxide layer of 50% Ba and 50% Po", "family": "dipole layers between amorphous silica and largely crystalline hafnia", "design": {"dopant": "Ba", "codopant": "Po", "share": 50}, "added_cations_1e14_per_cm2": {"Ba": 3.63, "Po": 3.63}, "method": "Learned potentials made this structure. NEP89 quenched the two films, and PET-MAD relaxed them, and then, with every mass set to 25 u, melted the middle of the stack at 5000 K, held it at 3200 K for 4.5 ps, cooled it to 1400 K in 9 ps and then to 100 K, and relaxed it. r²SCAN at 500 eV (PAW, Γ point, dipole correction) then relaxed it for up to 12 steps, towards 0.12 eV/Å. Atoms tagged 0 stayed where the potentials put them, and those tagged 2 moved as one body. The undoped stacks' and crystalline oxides' values were calculated beforehand in the DFT code, with the same PAW files. A threshold shift is the vacuum step of a blank, which is the same stack with a layer of HfO₂, less this stack's.", "check_against_measurements": "This method missed its check: for six elements, differences between mean shifts were 0.32 V off, where 0.25 was allowed and predicting no change gives 0.44. That supports a large change's direction, and not its size. The other quantities are unchecked. No measured shift was compared for Ba. No measured shift was compared for Po.", "limits": "There is no silicon channel, gate metal or fixed charge, and the layer was put at the interface by hand. The potentials have no explicit long-range electrostatics. PET-MAD's energies favour large dipoles more than r²SCAN's do, so it probably exaggerates differences between layers. The slab's free faces can set its gap. The melt's height is fixed by an assumed volume for each oxide, which the added thickness mostly repeats.", "note": "This is one small glass. Its step scatters from glass to glass by 0.6 to 1.2 V, depending on the layer, so only the mean of many is a prediction. A state's shares are as the DFT code divides it among the atoms, and another division would give other shares.", "zero_of_the_shifts": "The blank only adds HfO₂ to HfO₂, which should shift nothing, yet its vacuum step lies 0.26 ± 0.05 V from that of the stack with no layer, for an unknown cause. So the zero of these shifts is unsure by about that much, and those from the blank were mostly more negative than the measured ones.", "threshold_shift_of_all_cells_V": {"mean": -1.152, "standard_error": 0.073, "cells": 127, "mean_from_the_stack_with_no_layer": -0.888}, "r2SCAN": {"vacuum_step_hafnia_less_silica_eV": 0.415, "slab_gap_eV": 2.033, "highest_filled_state_shares": {"O": 0.95, "Si": 0.0, "Hf": 0.05, "Ba": 0.0, "Po": 0.0}, "lowest_empty_state_shares": {"O": 0.48, "Si": 0.01, "Hf": 0.05, "Ba": 0.07, "Po": 0.39}, "threshold_shift_V": -2.075, "largest_force_left_eV_per_angstrom": 0.361, "dopants": {"Ba": {"effective_coordination_number": 6.22, "oxygen_bond_angstrom": 2.723, "share_of_its_oxygens_on_Si": 0.43, "share_of_its_oxygens_on_Hf": 0.7}, "Po": {"effective_coordination_number": 4.27, "oxygen_bond_angstrom": 2.133, "share_of_its_oxygens_on_Si": 0.37, "share_of_its_oxygens_on_Hf": 0.68}}, "Si_O_Si_bridges": 40, "oxygens_on_one_Si": 16, "O_O_bonds": 0}, "structure_from_the_learned_potentials": {"cell_angstrom": [10.5, 10.5, 29.0], "elements": "O O O O O O Si O O O O Si O Si O O O O O O Si Si O O O Si O O Si Si O O Si O O O Si Si O O O Si O Si O Si O O O O O Si Si Si O O Si Si O Si O Si O Si O O O Si O O O Si O Hf Hf O O Hf O Hf Hf O O Hf O O Hf O O O O O Hf Hf Hf O O O O O O Hf O Hf O O O Hf O Hf O Hf Hf Hf O O Hf O O O O O O Hf O O O O O O O O Hf O O O Hf Hf O O Hf Hf O O Ba O O O O O O O Po O Ba O Po Ba Po Ba O O Po O", "tags": "01110010100100101010101110010100001011001011010001100111001001001101110112221122112222222111111122212222122211122111112121111222112112212122211111111111111111111111", "positions_angstrom": [[5.513, 0.102, 5.331], [9.538, 0.632, 9.561], [6.115, 4.799, 12.739], [6.549, 7.025, 9.936], [1.048, 9.253, 6.094], [4.401, 6.578, 8.219], [4.357, 3.502, 9.474], [0.268, 1.223, 5.29], [6.221, 1.925, 12.543], [9.171, 1.807, 7.276], [7.974, 6.078, 5.161], [7.444, 0.924, 13.145], [6.774, 4.021, 6.14], [9.333, 6.546, 7.903], [8.432, 8.856, 10.458], [2.059, 8.61, 8.408], [10.011, 6.813, 15.358], [5.366, 3.629, 8.221], [9.213, 6.575, 9.497], [2.837, 3.448, 8.781], [5.259, 7.604, 9.123], [8.251, 4.642, 5.94], [4.566, 4.745, 10.542], [1.309, 4.714, 15.012], [3.935, 4.193, 17.955], [6.03, 10.327, 8.345], [4.247, 4.987, 6.177], [6.824, 0.313, 9.679], [10.263, 1.562, 8.428], [2.635, 8.862, 9.932], [8.074, 7.434, 7.348], [4.642, 2.486, 5.922], [9.298, 1.867, 5.656], [9.106, 3.44, 5.218], [8.329, 0.616, 11.803], [2.879, 0.58, 5.83], [5.005, 1.227, 11.639], [1.245, 0.177, 14.207], [4.71, 0.629, 7.804], [7.489, 8.835, 5.235], [2.513, 10.466, 10.237], [4.408, 0.924, 6.214], [2.123, 8.192, 11.363], [2.212, 0.942, 11.481], [7.22, 0.104, 7.291], [4.699, 5.289, 12.081], [5.75, 8.758, 8.108], [9.016, 5.047, 7.329], [2.831, 7.26, 6.274], [1.592, 2.32, 10.974], [1.256, 0.224, 12.574], [1.318, 0.357, 6.21], [1.547, 7.996, 7.0], [1.482, 3.543, 9.845], [7.124, 3.187, 18.242], [1.11, 4.819, 10.699], [7.268, 7.373, 5.915], [4.265, 6.544, 6.597], [4.839, 6.919, 12.273], [5.257, 3.793, 6.609], [1.049, 0.831, 7.747], [6.447, 1.702, 18.336], [5.643, 7.14, 5.955], [7.098, 10.354, 5.679], [4.789, 2.17, 10.31], [4.159, 8.342, 10.018], [0.276, 7.023, 7.283], [8.273, 10.453, 10.327], [7.597, 0.688, 18.9], [0.18, 3.008, 9.005], [8.124, 0.929, 5.018], [8.086, 7.273, 10.462], [3.661, 3.554, 15.34], [0.381, 1.801, 23.552], [0.382, 7.056, 23.55], [5.634, 2.954, 23.973], [9.444, 9.775, 20.263], [3.729, 0.126, 19.646], [9.135, 8.205, 23.975], [9.132, 9.64, 22.446], [0.451, 9.148, 18.96], [1.154, 5.002, 17.621], [2.126, 8.203, 23.976], [7.381, 7.057, 23.555], [7.381, 0.551, 21.965], [3.881, 0.551, 21.963], [2.132, 4.39, 22.453], [5.632, 8.205, 23.982], [9.132, 5.763, 23.924], [5.643, 4.275, 20.322], [1.986, 9.74, 20.217], [2.569, 7.536, 14.28], [6.451, 9.966, 15.885], [2.896, 8.756, 16.288], [5.743, 7.169, 16.902], [9.356, 3.146, 16.38], [7.385, 3.278, 22.159], [3.881, 5.802, 21.968], [0.384, 5.794, 21.97], [3.332, 4.914, 12.866], [0.383, 3.268, 22.161], [3.881, 7.053, 23.554], [5.628, 0.513, 23.92], [2.13, 9.638, 22.445], [6.738, 10.22, 13.909], [0.381, 8.518, 22.152], [2.134, 5.761, 23.925], [5.633, 4.394, 22.449], [0.709, 7.302, 19.535], [2.88, 5.055, 16.624], [1.013, 8.513, 16.988], [5.631, 9.642, 22.451], [9.135, 4.392, 22.452], [7.375, 4.801, 19.412], [5.851, 5.824, 15.405], [0.098, 0.508, 17.623], [9.977, 5.047, 16.343], [6.544, 6.297, 18.45], [2.129, 2.95, 23.981], [5.102, 1.762, 19.222], [3.882, 3.276, 22.164], [9.18, 5.451, 18.098], [7.497, 7.888, 15.707], [3.808, 3.444, 19.763], [8.401, 5.003, 14.353], [9.13, 0.511, 23.919], [3.882, 8.525, 22.166], [0.381, 0.544, 21.967], [6.04, 1.224, 16.807], [2.025, 4.428, 20.25], [7.38, 5.804, 21.971], [8.405, 6.527, 11.853], [9.568, 8.559, 16.154], [9.132, 2.953, 23.978], [5.63, 5.763, 23.923], [9.094, 8.521, 18.073], [7.382, 1.807, 23.548], [0.364, 5.462, 19.599], [7.381, 8.525, 22.164], [2.13, 0.508, 23.917], [3.88, 1.803, 23.549], [9.782, 1.276, 16.002], [9.205, 4.399, 20.333], [2.652, 10.158, 14.772], [8.412, 3.744, 11.845], [5.162, 10.176, 11.574], [8.384, 10.348, 16.138], [8.363, 1.871, 14.064], [10.45, 9.88, 14.736], [3.428, 9.837, 17.82], [3.666, 6.873, 16.952], [3.514, 1.446, 12.392], [7.458, 9.202, 19.449], [2.652, 1.846, 19.657], [6.476, 3.349, 15.392], [6.237, 8.998, 17.695], [7.142, 6.533, 13.92], [10.457, 1.881, 19.836], [3.743, 8.546, 12.965], [0.686, 6.502, 12.724], [4.881, 8.698, 15.452], [0.961, 1.684, 14.805], [2.343, 3.354, 13.847], [5.464, 9.69, 20.29]]}, "structure_after_r2SCAN": {"cell_angstrom": [10.5, 10.5, 29.0], "elements": "O O O O O O Si O O O O Si O Si O O O O O O Si Si O O O Si O O Si Si O O Si O O O Si Si O O O Si O Si O Si O O O O O Si Si Si O O Si Si O Si O Si O Si O O O Si O O O Si O Hf Hf O O Hf O Hf Hf O O Hf O O Hf O O O O O Hf Hf Hf O O O O O O Hf O Hf O O O Hf O Hf O Hf Hf Hf O O Hf O O O O O O Hf O O O O O O O O Hf O O O Hf Hf O O Hf Hf O O Ba O O O O O O O Po O Ba O Po Ba Po Ba O O Po O", "tags": "01110010100100101010101110010100001011001011010001100111001001001101110112221122112222222111111122212222122211122111112121111222112112212122211111111111111111111111", "positions_angstrom": [[5.513, 0.102, 5.331], [9.529, 0.634, 9.555], [6.062, 4.685, 12.646], [6.541, 7.03, 9.916], [1.048, 9.253, 6.094], [4.401, 6.578, 8.219], [4.339, 3.541, 9.472], [0.268, 1.223, 5.29], [6.068, 1.823, 12.587], [9.171, 1.807, 7.276], [7.974, 6.078, 5.161], [7.309, 0.796, 13.087], [6.774, 4.021, 6.14], [9.333, 6.546, 7.903], [8.442, 8.851, 10.492], [2.059, 8.61, 8.408], [9.3, 6.785, 14.924], [5.366, 3.629, 8.221], [9.214, 6.595, 9.496], [2.837, 3.448, 8.781], [5.241, 7.609, 9.128], [8.251, 4.642, 5.94], [4.512, 4.816, 10.484], [0.911, 4.756, 14.693], [3.504, 4.145, 17.687], [6.03, 10.327, 8.345], [4.247, 4.987, 6.177], [6.806, 0.281, 9.69], [10.263, 1.562, 8.428], [2.609, 8.82, 9.927], [8.074, 7.434, 7.348], [4.642, 2.486, 5.922], [9.298, 1.867, 5.656], [9.106, 3.44, 5.218], [8.266, 0.665, 11.768], [2.879, 0.58, 5.83], [4.85, 1.212, 11.636], [0.942, 0.107, 13.964], [4.71, 0.629, 7.804], [7.489, 8.835, 5.235], [2.545, 10.442, 10.154], [4.408, 0.924, 6.214], [1.961, 8.167, 11.242], [2.112, 0.88, 11.37], [7.22, 0.104, 7.291], [4.664, 5.251, 12.065], [5.75, 8.758, 8.108], [9.016, 5.047, 7.329], [2.831, 7.26, 6.274], [1.511, 2.248, 10.84], [1.038, 0.17, 12.341], [1.318, 0.357, 6.21], [1.547, 7.996, 7.0], [1.464, 3.524, 9.791], [6.676, 3.156, 17.912], [1.125, 4.762, 10.709], [7.268, 7.373, 5.915], [4.265, 6.544, 6.597], [4.8, 6.86, 12.367], [5.257, 3.793, 6.609], [1.049, 0.831, 7.747], [6.045, 1.657, 18.039], [5.643, 7.14, 5.955], [7.098, 10.354, 5.679], [4.746, 2.226, 10.35], [4.132, 8.282, 10.048], [0.276, 7.023, 7.283], [8.269, 10.444, 10.319], [7.191, 0.654, 18.626], [0.164, 3.043, 8.922], [8.124, 0.929, 5.018], [8.062, 7.266, 10.461], [3.146, 3.402, 15.179], [-0.056, 1.661, 23.234], [-0.055, 6.916, 23.232], [5.198, 2.814, 23.656], [9.013, 9.663, 19.979], [3.311, 0.027, 19.36], [8.699, 8.066, 23.657], [8.696, 9.501, 22.128], [0.021, 8.995, 18.75], [0.771, 5.01, 17.333], [1.69, 8.064, 23.658], [6.944, 6.918, 23.237], [6.944, 0.412, 21.648], [3.444, 0.412, 21.646], [1.695, 4.25, 22.136], [5.195, 8.065, 23.665], [8.695, 5.624, 23.606], [5.216, 4.141, 20.014], [1.583, 9.622, 19.921], [2.347, 7.41, 14.129], [6.153, 9.864, 15.66], [2.471, 8.622, 16.077], [5.419, 7.08, 16.783], [9.34, 2.97, 16.449], [6.948, 3.138, 21.841], [3.445, 5.663, 21.65], [-0.052, 5.655, 21.653], [3.331, 4.759, 12.844], [-0.054, 3.129, 21.843], [3.444, 6.914, 23.237], [5.192, 0.374, 23.602], [1.694, 9.499, 22.127], [6.674, 9.981, 13.697], [-0.055, 8.379, 21.834], [1.698, 5.622, 23.607], [5.196, 4.254, 22.131], [0.361, 7.161, 19.27], [2.477, 5.034, 16.37], [0.63, 8.223, 16.695], [5.194, 9.502, 22.133], [8.699, 4.252, 22.135], [6.956, 4.706, 19.193], [5.772, 5.729, 15.348], [-0.192, 0.19, 17.34], [9.564, 4.896, 16.078], [6.176, 6.308, 18.363], [1.693, 2.811, 23.664], [4.682, 1.668, 18.902], [3.445, 3.137, 21.846], [8.755, 5.384, 17.775], [7.106, 7.909, 15.624], [3.379, 3.328, 19.478], [8.189, 4.613, 14.418], [8.694, 0.371, 23.601], [3.446, 8.386, 21.848], [-0.056, 0.405, 21.649], [5.669, 1.14, 16.513], [1.585, 4.282, 19.927], [6.944, 5.664, 21.653], [8.338, 6.483, 11.832], [9.19, 8.538, 15.972], [8.695, 2.813, 23.661], [5.193, 5.623, 23.605], [8.691, 8.364, 17.842], [6.945, 1.668, 23.23], [-0.048, 5.342, 19.322], [6.944, 8.386, 21.846], [1.694, 0.369, 23.599], [3.444, 1.664, 23.232], [9.525, 1.17, 15.793], [8.785, 4.251, 20.009], [2.317, 10.042, 14.56], [8.236, 3.647, 11.851], [4.994, 10.166, 11.543], [8.063, 10.294, 15.994], [8.142, 1.746, 14.079], [10.135, 9.82, 14.48], [3.046, 9.734, 17.54], [3.362, 6.819, 16.708], [3.341, 1.429, 12.363], [7.012, 9.189, 19.199], [2.223, 1.726, 19.33], [5.87, 3.243, 15.068], [5.764, 8.961, 17.455], [7.238, 6.405, 14.009], [10.066, 1.766, 19.517], [3.687, 8.459, 13.04], [0.497, 6.59, 12.464], [4.547, 8.646, 15.044], [0.672, 1.632, 14.518], [1.965, 3.392, 13.596], [5.051, 9.585, 19.994]]}, "run_times": ["melt and quench of 2 cells with the learned potential PET-MAD, 64 runs (164 atoms): 2,503 to 6,316 s each on 4 vCPUs (AMD EPYC, Intel Xeon).", "r²SCAN relaxation, 127 runs (164 atoms): 469 to 2,619 s each on 16 vCPUs (AMD EPYC, Intel Xeon).", "HSE06 single point, 4 runs (164 atoms): 750 to 1,124 s each on 16 vCPUs (AMD EPYC, Intel Xeon)."]}